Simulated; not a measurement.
{"formula": "ErRh3Si2", "space_group": "Imma", "property": "surface energy and work function", "of": {"face": "(1 1 0)", "termination": "half a plane of Rh, with Si at 0.45 Å beneath it as cut"}, "method": {"name": "r²SCAN on a slab", "program": "our DFT code", "known_error": "In our r²SCAN tests, work functions were 0.2 eV too low on average and up to 0.7 (37 faces of 16 crystals), and five elements' mean surface energies within 21% of measurement; compounds' are untested."}, "notes": ["The surface stress is rough: in our test on one face of a metal, it went from 0.8 to 1.9 N/m with the mesh and the thickness.", "The cut leaves half of one plane on each side, and a face that ends in a whole plane can have very different values.", "The cut breaks 18.3 Er–Rh (3.03 to 3.54 Å), 18.3 Rh–Si (2.39 to 2.44 Å), 9.2 Rh–Rh (2.76 to 3.05 Å), 6.1 Er–Si (3.18 Å), 3.1 Er–Er (3.60 Å) and 3.1 Si–Si (2.59 Å) bonds per nm², for the two new faces together.", "The slab is bare and stoichiometric. A learned potential (PET-OMat) chose its cut and starting positions, from which r²SCAN relaxed it, with its middle held. A reconstruction may have been missed, and no other thickness was tried.", "The remaining notes are on the crystal's structure and ground state.", "Er is calculated as trivalent, with its 4f electrons held in the core, so their moment and levels are left out. Its PAW file is pslibrary's, regenerated with an added f projector that was set by agreement with VASP."], "caution": "The crystal's structure or ground state is in some doubt; see the notes after the results.", "values": {"surface_energy_J_per_m2": 2.19, "work_function_eV": 4.51, "tensile_surface_stress_averaged_over_directions_N_per_m": 1.2, "outer_atoms_move_out_from_slab_middle_A": {"Rh": -0.27}}, "structure": {"cell": {"a": 7.124, "b": 9.522, "c": 5.503}, "sites": [["Er", "4e", 0, 0.25, 0.7006], ["Rh", "4c", 0.25, 0.25, 0.25], ["Rh", "8f", 0.2861, 0, 0], ["Si", "8h", 0, 0.078, 0.193]], "relaxed_in": "r²SCAN", "starting_structure": "a calculated one from the Materials Project", "slab": {"atoms": 48, "thickness_A": 11.4, "surface_cell": {"a": 6.55, "b": 10.17, "gamma": 79.1}}}, "ground_state": {"method": "r²SCAN", "program": "our DFT code", "energy_above_hull_meV_per_atom": 0, "magnetic_order_without_4f_moments": "none"}, "notes_on_the_results": {"notes": ["Another cut of this face gives 2.22 J/m², as the mean of its two sides.", "Another cut of this face gives 2.21 J/m², as the mean of its two sides.", "The remaining notes are on the crystal's structure and ground state.", "Learned potentials relaxed some other structures of this formula and put them higher, and DFT didn't calculate them, so one may still be lower."]}, "run_times": {"this_property": ["The learned potential PET-OMat, first guess at the structure, which DFT may not use (12 atoms): 11 s on 4 vCPUs (Intel Xeon).", "The learned potential PET-OMat, screening and relaxations of candidate slabs, 3 runs (at most 112 atoms): from 54 s (1 face) to 4.2 min (12 faces) on 16 vCPUs (Intel Xeon), summing to 6.1 min.", "Our DFT code, r²SCAN relaxation in a fixed cell, 7 runs (cell with vacuum): from 61 s (36 atoms, 36 k-points, 6 steps) to 3.5 min (48 atoms, 28 k-points, 8 steps) on 16 vCPUs (AMD EPYC), summing to 13 min.", "Our DFT code, r²SCAN single point, 14 runs: from 21 s (12 atoms, 1,215 k-points) to 3.1 min (72 atoms, 45 k-points, cell with vacuum) on 16 vCPUs, summing to 19 min.", "Together these used 10 vCPU-hours.", "These runs were for 7 cuts of its faces together."]}}